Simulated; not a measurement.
{"formula": "C4H7NO6", "space_group": "P2_1/c", "property": "relaxed structure and formation energy", "method": {"name": "r²SCAN+rVV10", "program": "dft", "known_error": "On molecular and organic crystals with hydrogen in our tests, none with a Hubbard U, it put 14 formation energies 0.1 eV per atom below their measured enthalpies, and made volumes 5% too small, on average. Its competing phases and elements may have used any of our builds. Put on one zero, their energies agreed within 0.13 meV per atom in nine of ten, but about one magnetic run in fifty ended in another state."}, "notes": ["The hull is built from a list of measured and predicted phases of these elements, in the same method. Most of those were relaxed by a learned potential and then loosely by DFT, which in a few left the potential's cell as it was.", "The formation energy leaves out zero-point energy, which matters with so much hydrogen, and in our tests those of compounds rich in N–H bonds lay 0.06 to 0.19 eV per atom below their measured enthalpies.", "The cohesive energy is relative to free atoms, and not to free molecules.", "An organic compound can lie far above the hull and still keep, since its bonds change only over high barriers.", "The groups are judged by their atoms' distances, and leave out bonds to metals.", "A label such as C1 counts that element's sites, in the structure's order.", "The formation energy is relative to graphite, H₂ molecules, O₂ molecules and N₂ molecules.", "Our list of phases has no other structure of this formula, so none was compared.", "In a crystal of molecules, the gap in r²SCAN+rVV10 was typically 35 to 45% narrower than by G₀W₀ in our tests."], "structure": {"cell": {"a": 10.313, "b": 5.608, "c": 11.395, "beta": 111.57}, "sites": [["C", "4e", -0.0006, 0.1935, 0.1203], ["C", "4e", 0.1295, 0.1584, 0.6748], ["C", "4e", 0.4245, 0.0109, 0.098], ["C", "4e", 0.4938, 0.2407, 0.6203], ["H", "4e", 0.1066, -0.028, 0.6843], ["H", "4e", 0.1891, 0.7031, 0.4972], ["H", "4e", 0.1874, 0.1718, 0.6119], ["H", "4e", 0.1726, 0.2193, 0.8643], ["H", "4e", 0.2333, 0.065, 0.2958], ["H", "4e", 0.316, 0.1765, 0.83], ["H", "4e", 0.4456, 0.5957, 0.0986], ["O", "4e", 0.0011, 0.0192, 0.8561], ["O", "4e", 0.1079, 0.685, 0.9541], ["O", "4e", 0.2951, 0.0019, 0.0563], ["O", "4e", 0.38, 0.7166, 0.8332], ["O", "4e", 0.4007, 0.0713, 0.5817], ["O", "4e", 0.4922, 0.1632, 0.8768], ["N", "4e", 0.2175, 0.2546, 0.7993]], "relaxed_in": "r²SCAN+rVV10", "before_relaxation": {"source": "a measured one from the Crystallography Open Database", "space_group": "P2_1/c", "cell": {"a": 10.581, "b": 5.65, "c": 12.093, "beta": 113.83}, "sites": [["C", "4e", 0.0011, 0.1927, 0.1241], ["C", "4e", 0.1305, 0.1594, 0.6739], ["C", "4e", 0.4234, 0.0133, 0.0953], ["C", "4e", 0.4924, 0.2399, 0.6201], ["H", "4e", 0.11, 0.006, 0.6808], ["H", "4e", 0.171, 0.711, 0.49], ["H", "4e", 0.18, 0.174, 0.6224], ["H", "4e", 0.187, 0.217, 0.851], ["H", "4e", 0.239, 0.093, 0.297], ["H", "4e", 0.309, 0.174, 0.8206], ["H", "4e", 0.44, 0.571, 0.097], ["O", "4e", 0.0019, 0.0083, 0.8434], ["O", "4e", 0.1029, 0.693, 0.9565], ["O", "4e", 0.296, 0.0064, 0.0503], ["O", "4e", 0.3836, 0.7165, 0.832], ["O", "4e", 0.4004, 0.0715, 0.5817], ["O", "4e", 0.4951, 0.1591, 0.8779], ["N", "4e", 0.2218, 0.2485, 0.795]]}}, "values": {"formation_energy_eV_per_atom": -0.845, "energy_above_hull_meV_per_atom": 100, "cohesive_energy_eV_per_atom": 4.68, "band_gap_eV": 3.71, "gap_is_direct": false, "least_direct_gap_eV": 3.89, "density_g_per_cm3": 1.79, "volume_Å3_per_atom": 8.51, "magnetic_order": "none", "covalent_groups_of_non_metals_per_formula_unit": {"C2H6NO2": 1, "C2HO4": 1}, "dimensions_of_bonding": 0, "is_polar": false, "nearest_neighbours_Å": {"H–O": 1.02, "H–N": 1.03, "C–H": 1.09, "C–O": 1.22}, "neighbours": {"C1, C3 and C4": "2 O at 1.22 to 1.31 Å (125 to 127° apart) and 1 C at 1.50 to 1.54 Å", "C2": "2 H at 1.09 Å (109° apart), 1 N at 1.48 Å and 1 C at 1.50 Å (N–C–C 110°)", "H1 and H3": "1 C at 1.09 Å", "H2": "1 O at 1.02 Å, facing 1 O at 1.56 Å (O–H···O 171°)", "H4 and H5": "1 N at 1.03 Å, facing 1 O at 2.07 to 2.12 Å (N–H···O 133 to 147°)", "H6": "1 N at 1.04 Å, facing 1 O at 1.70 Å (N–H···O 157°)", "H7": "1 O at 1.03 Å, facing 1 O at 1.48 Å (O–H···O 179°)", "O1, O3, O4 and O6": "1 C at 1.22 to 1.26 Å", "O2 and O5": "1 H at 1.02 to 1.03 Å and 1 C at 1.31 Å", "N": "3 H (2 at 1.03 and 1 at 1.04 Å) and 1 C at 1.48 Å"}, "lowest_mixture_of_other_formulas": [{"formula": "NH4HCO3", "space_group": "Pccn", "share_of_atoms": 0.556, "formation_energy_eV_per_atom": -0.965, "structure_is_from": "the Materials Project"}, {"formula": "CO2", "space_group": "Pa-3", "share_of_atoms": 0.167, "formation_energy_eV_per_atom": -1.384, "structure_is_from": "the Materials Project"}, {"formula": "H2O", "space_group": "R-3", "share_of_atoms": 0.167, "formation_energy_eV_per_atom": -1.067, "structure_is_from": "the Materials Project"}, {"formula": "C", "share_of_atoms": 0.111}], "energy_above_that_mixture_meV_per_atom": 100}, "measured": ["Measured at an unlisted temperature: a = 10.581 Å, b = 5.650 Å, c = 12.093 Å and β = 113.83° (Acta Crystallographica C, 2001; COD 2011737). The relaxed volume is 7.3% smaller. In the measured cell, the relaxed fractional coordinates put every atom but H within 0.17 Å of its measured place, and every H within 0.27 Å. A measured place of H is often rough, above all where it was found with X-rays, which hardly see H and put it too near the atom that it is bonded to."], "notes_on_the_results": {"notes": ["DFT reaches this structure both by itself and after a learned potential has taken the relaxation's first steps. No distortion of lower symmetry was looked for, except any that an order of spins or orbitals brings, so the crystal may be unstable against one.", "Its volume ends 7% smaller than in the measured structure from which it began. The calculation leaves out thermal and zero-point expansion.", "The strongest bonds, judged by their lengths, form separate C₂H₆O₂N and C₂HO₄ groups, and the shortest contact between those is H–O at 1.48 Å. That joins two of one kind of part, and not parts of different kinds. Between atoms other than H it is O–O at 2.51 Å.", "No moments survive from a start with parallel spins.", "The band gap is indirect, from the zone-boundary point k = (0, 0.5, 0) to a point near k = (0.5, 0.06, 0). The least direct gap lies at a point near k = (0.5, 0.19, 0). Here k is in the reciprocal axes of the conventional cell."]}, "run_times": {"relaxation_and_ground_state": ["The learned potential PET-MAD, first guess at the structure, which DFT may not use (72 atoms): 33 s on 4 vCPUs (AMD EPYC).", "r²SCAN+rVV10 single point, 2 runs (72 atoms, spin-polarised): 20 s (16 k-points) and 22 s (12 k-points) on 16 vCPUs (Intel Xeon).", "r²SCAN+rVV10 relaxation, 4 runs (72 atoms): from 22 s (12 k-points, 7 steps) to 58 s (16 k-points, 13 steps) on 16 vCPUs (Intel Xeon), summing to 2.5 min.", "r²SCAN+rVV10 single point with band energies, 3 runs (72 atoms, 16 k-points): from 19 s (bands at 15 k-points) to 42 s (bands at 57 k-points) on 16 vCPUs (Intel Xeon), summing to 90 s.", "Together these used 77 vCPU-minutes."]}}